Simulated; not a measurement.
{"formula": "HfFeIrAl", "space_group": "F-43m", "property": "orbital make-up of the electronic states", "method": {"name": "r²SCAN, with Löwdin's projections of the states", "program": "our DFT code", "known_error": "In our tests on 61 crystals, our DFT code and VASP agreed within 0.05 eV on a centre and 1 point on a share nine times in ten, but another choice of orbitals often changes a share by 10 to 60% of itself, and typically moves a centre by 0.1 eV, or by 0.3 for an early metal's d and 0.7 for a metal's p."}, "notes": ["Our DFT code projects the states on free atoms' orbitals, made orthogonal by Löwdin's method, and our own script averages over energy, so counts and shares are approximate.", "A shell's centre is the mean energy of the middle 80% of its filled states, over all its element's atoms, and its marks are the means around their 10% and 90% points. Its count includes its share of the bonds, so a formally empty shell has one too.", "Energies are from the valence-band top, and states are counted down to −12 eV, or −17 for Hf 5d and Al 3p. A shell may have gaps between its marks, so its centre is a mean and needn't be a level. Weight in a distant band can pull a mark far out, and the centre too.", "The shares of the highest filled and the lowest empty state are means over any states that are degenerate with them. Those within 0.3 eV can differ, since a flatter band nearby can outweigh that state.", "The rest of the states lies in shells that aren't named, such as most elements' outer s, or in no orbital, as between the atoms. Most metals' empty p shells aren't projected on, so their neighbours' counts and shares take in part of that weight.", "These states are calculated without spin–orbit coupling, which would split Hf 5d and Ir 5d.", "The remaining notes are on the crystal's structure and ground state.", "r²SCAN puts the magnetic metals Cr, Fe and Co too low in energy beside many of their compounds, so one that has been made can seem unstable, most of all where that element is among its competing phases.", "In an intermetallic compound, boride, carbide or silicide of a transition metal, the gap in r²SCAN can be too wide as well as too narrow."], "structure": {"cell": {"a": 6.146}, "sites": [["Hf", "4a", 0, 0, 0], ["Fe", "4c", 0.25, 0.25, 0.25], ["Ir", "4d", 0.75, 0.75, 0.75], ["Al", "4b", 0.5, 0.5, 0.5]], "relaxed_in": "r²SCAN", "starting_structure": "a calculated one from the Open Quantum Materials Database"}, "values": {"filled_shells": {"Hf 5d": {"electrons_per_atom": 3.1, "centre_eV": -3.19, "lower_mark_eV": -6.0, "upper_mark_eV": -1.1}, "Fe 3d": {"electrons_per_atom": 7.0, "centre_eV": -1.37, "lower_mark_eV": -3.2, "upper_mark_eV": -0.8}, "Ir 5d": {"electrons_per_atom": 8.0, "centre_eV": -3.59, "lower_mark_eV": -5.2, "upper_mark_eV": -1.7}, "Al 3p": {"electrons_per_atom": 2.4, "centre_eV": -3.7, "lower_mark_eV": -6.4, "upper_mark_eV": -1.1}}, "shares_within_0.3_eV_of_the_valence_band_top_percent": {"Fe 3d": 41, "Hf 5d": 34, "Ir 5d": 14, "Al 3p": 3, "the rest": 9}, "shares_within_0.3_eV_of_the_conduction_band_bottom_percent": {"Fe 3d": 67, "Ir 5d": 20, "Hf 5d": 6, "Al 3p": 5, "the rest": 2}, "shares_of_the_highest_filled_state_percent": {"Hf 5d": 44, "Fe 3d": 32, "Ir 5d": 13, "the rest": 11}, "shares_of_the_lowest_empty_state_percent": {"Fe 3d": 79, "Ir 5d": 21}}, "ground_state": {"method": "r²SCAN", "program": "our DFT code", "energy_above_hull_meV_per_atom": 50, "magnetic_order": "none"}, "run_times": {"this_property": ["Our DFT code, r²SCAN single point with density of states (4 atoms, 8×8×8 k-mesh, 16×16×16 k-mesh for the density of states): 10 s on 4 vCPUs (AMD EPYC)."]}}